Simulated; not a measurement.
{"formula": "Ca2Rh4GeSb3", "space_group": "P-4m2", "property": "plasma frequency and Fermi velocity", "method": {"name": "r²SCAN", "program": "The DFT code and BoltzTraP2 26.3.1", "known_error": "In our tests on 28 metals, its plasma frequencies missed the measured ones by 13% in the median and were mostly too high, most of all in the magnets Fe and FeSn, at 1.7 and 2.6 times the measured."}, "notes": ["BoltzTraP2 interpolated the bands from 654 irreducible k-points. The sums over the Fermi surface are at 300 K, without spin–orbit coupling. The plasma frequency is Drude's, unscreened. All electrons are taken to have one mean free path λ, which isn't calculated. Correlations that make electrons heavier are left out."], "values": {"plasma_frequency_eV": 3.87, "rms_fermi_velocity_1e5_m_per_s": 5.05, "resistivity_times_mean_free_path_1e-16_ohm_m2": 17.4, "lowest_plasma_frequency_eV": 2.46, "highest_plasma_frequency_eV": 4.41, "resistivity_times_mean_free_path_along_best_axis_1e-16_ohm_m2": 13.2, "resistivity_times_mean_free_path_along_worst_axis_1e-16_ohm_m2": 46.4}, "structure": {"cell": {"a": 4.345, "c": 10.765}, "sites": [["Ca", "2g", 0, 0.5, 0.2581], ["Rh", "1a", 0, 0, 0], ["Rh", "1b", 0.5, 0.5, 0], ["Rh", "2g", 0, 0.5, 0.624], ["Ge", "1c", 0.5, 0.5, 0.5], ["Sb", "1d", 0, 0, 0.5], ["Sb", "2g", 0, 0.5, 0.8637]], "relaxed_in": "r²SCAN", "starting_structure": "a calculated one from the Alexandria database"}, "ground_state": {"method": "r²SCAN", "program": "dft", "energy_above_hull_meV_per_atom": 57, "magnetic_order": "none"}, "notes_on_the_results": {"notes": ["The plasma frequency is 4.41 eV in the ab plane and 2.46 along c, with a root mean square of 3.87. On their own k-mesh, these sums have 0.46 states per eV and atom at the Fermi level.", "The resistivity times λ is 13.2 × 10⁻¹⁶ Ω m² in the ab plane and 46.4 along c, with a harmonic mean of 17.4."]}, "run_times": {"this_property": ["r²SCAN single point with band energies (10 atoms, 256 k-points, bands at 50 k-points): 29 s on 4 vCPUs (AMD EPYC).", "r²SCAN single point with band energies, 6 runs (10 atoms, 256 k-points): from 15 s (bands at 105 k-points) to 31 s (bands at 320 k-points) on 16 vCPUs (AMD EPYC), summing to 2.6 min.", "BoltzTraP2, band interpolation and Boltzmann transport, 4 runs (10 atoms, 8 bands): from 3 s (50 irreducible k-points) to 7 s (654 irreducible k-points) on 4 vCPUs (AMD EPYC), summing to 20 s.", "Together these used 45 vCPU-minutes."]}}